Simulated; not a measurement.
{"formula": "HgSe", "space_group": "Pnma", "property": "band gap under pressure", "method": {"name": "r²SCAN+rVV10, from cells of slightly less and more volume with the shape and atoms relaxed, at 0 K", "program": "dft", "known_error": "In our tests of r²SCAN on nine mostly stiff crystals without moments, the gap's dE/d ln V was on average 1.0 eV from the measured one and its dE/dP 7 meV per GPa, though a soft crystal's error per GPa can be many times that."}, "notes": ["Its molecules, chains or layers are only weakly bound to one another, so the modulus, and any slope per GPa, is rough.", "The slopes leave out spin–orbit coupling, which can change them."], "caution": "Some of these results are doubtful; see the notes after them.", "structure": {"cell": {"a": 8.348, "b": 4.155, "c": 6.31}, "sites": [["Hg", "4c", 0.2137, 0.25, 0.0714], ["Se", "4c", 0.4147, 0.25, 0.7633]], "relaxed_in": "r²SCAN+rVV10", "starting_structure": "a calculated one from the Alexandria database"}, "values": {"gap_slope_with_pressure_meV_per_GPa": 32.1, "gap_slope_with_log_volume_eV": -0.75, "least_direct_gap_slope_with_log_volume_eV": -0.75, "hydrostatic_bulk_modulus_GPa": 23.2}, "measured": ["Measured on HgSe (zincblende, F-43m): bulk modulus 51.7 GPa.", "Measured on HgSe (zincblende, F-43m): bulk modulus 50 GPa.", "Measured on HgSe (zinc blende, F-43m): bulk modulus 51.6 GPa (high-pressure elastic constant measurement)."], "ground_state": {"method": "r²SCAN+rVV10", "program": "dft", "energy_above_hull_meV_per_atom": 46, "band_gap_eV": 0.39, "band_gap_with_spin_orbit_eV": 0.39, "magnetic_order": "none"}, "notes_on_the_results": {"notes": ["With 1% less and more volume (steps of 0.01 in ln V), and the shape and atoms relaxed, the pressure changes by +0.24 and −0.22 GPa, which is a bulk modulus of 23.2 GPa. Each 1% of volume changes a by 0.66%, b by 0.18% and c by 0.16%.", "The r²SCAN+rVV10 gap changes by +8 meV when squeezed and by −7 meV when stretched, so dE/d ln V is −0.75 eV and dE/dP is 32.1 meV per GPa.", "The gap stays direct, so the least direct gap has nearly the same slope.", "A slope of under 1 eV in the volume is within the method's error, so even its sign is unsure.", "The remaining notes are on the crystal's structure and ground state.", "The crystal lies 46 meV per atom above another structure of this formula, one from the Materials Project in space group P3_221.", "Another structure of this formula, a measured one (COD 9000047) in space group F-43m, lies 21 meV per atom below the crystal.", "In r²SCAN+rVV10, a gap as narrow as this crystal's is often half the real one, or less."]}, "run_times": {"this_property": ["r²SCAN+rVV10 relaxation in a fixed cell, 8 runs (8 atoms, 200 k-points): from 5 s (1 step) to 15 s (5 steps) on 16 vCPUs (AMD EPYC), summing to 78 s.", "r²SCAN+rVV10 single point with band energies, 3 runs (8 atoms, bands at 54 k-points): from 16 s (96 k-points) to 18 s (108 k-points) on 4 vCPUs (AMD EPYC), summing to 50 s.", "Together these used 24 vCPU-minutes."]}}